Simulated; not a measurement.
{"formula": "Na4TeO5", "space_group": "P-1", "property": "elastic stiffness", "method": {"name": "r²SCAN, from the stresses under strains of about 1% with the atoms relaxed, at 0 K", "program": "dft", "known_error": "In our tests of r²SCAN on semiconductors and insulators without moments, the bulk modulus was typically 6% from the measured one (167 crystals), and the shear modulus 4%, mostly too high (57)."}, "notes": ["The constants are the independent ones, in Voigt's notation, with x along a and y in the plane of a and b.", "The first three moduli are a polycrystal's, as Hill's means of Reuss's and Voigt's bounds, and they give the sound speeds and the Debye temperature. The hydrostatic bulk modulus is a single crystal's, in the limit of zero pressure. The minimum conductivity is Cahill's estimate of what vibrations alone would carry in the same solid fully disordered, at high temperature, and isn't the crystal's.", "An elastically stable crystal can still have unstable vibrations.", "The values leave out spin–orbit coupling.", "The remaining notes are on the crystal's structure and ground state.", "The gap in r²SCAN is typically 20 to 30% too narrow, by our tests."], "values": {"bulk_modulus_GPa": 65.6, "shear_modulus_GPa": 45.3, "young_modulus_GPa": 110, "poisson_ratio": 0.22, "elastically_stable": true, "elastic_constants_GPa": {"C11": 153, "C12": 22.2, "C13": 31.8, "C22": 128, "C23": 30.7, "C33": 146, "C44": 43.7, "C55": 43.2, "C66": 35.1, "C14": 0.9, "C15": -3.2, "C16": -1.6, "C24": 11.6, "C25": -3.3, "C26": 2.4, "C34": -2.4, "C35": 5.7, "C36": 6.1, "C45": 9.4, "C46": -1.7, "C56": -1.6}, "density_g_per_cm3": 4.1, "hydrostatic_bulk_modulus_GPa": 65.1, "bulk_modulus_bounds_GPa": [65.1, 66.1], "shear_modulus_bounds_GPa": [43.4, 47.1], "universal_anisotropy_index": 0.44, "bulk_over_shear_modulus": 1.45, "young_moduli_along_x_y_z_GPa": [143, 115, 130], "linear_compressibilities_along_x_y_z_per_TPa": [4.72, 6.11, 4.54], "longitudinal_sound_speed_km_per_s": 5.54, "transverse_sound_speed_km_per_s": 3.32, "mean_sound_speed_km_per_s": 3.68, "debye_temperature_K": 476, "minimum_lattice_thermal_conductivity_W_per_m_K": 1.3}, "structure": {"cell": {"a": 5.673, "b": 5.7, "c": 8.502, "alpha": 101.64, "beta": 108.89, "gamma": 102.53}, "sites": [["Na", "1a", 0, 0, 0], ["Na", "1g", 0, 0.5, 0.5], ["Na", "2i", 0.1878, 0.4825, 0.9009], ["Na", "2i", 0.1969, 0.0031, 0.4009], ["Na", "2i", 0.3833, 0.5038, 0.3035], ["Te", "2i", 0.4011, 0.9944, 0.7967], ["O", "2i", 0.0659, 0.7771, 0.7603], ["O", "2i", 0.2428, 0.2099, 0.6861], ["O", "2i", 0.2579, 0.7862, 0.1541], ["O", "2i", 0.4096, 0.7752, 0.5979], ["O", "2i", 0.4239, 0.1933, 0.0378]], "relaxed_in": "r²SCAN", "starting_structure": "a measured one from the Crystallography Open Database"}, "ground_state": {"method": "r²SCAN", "program": "dft", "energy_above_hull_meV_per_atom": 0, "magnetic_order": "none"}, "run_times": {"this_property": ["r²SCAN relaxation in a fixed cell for the elastic constants, 13 runs (20 atoms, 80 k-points): from 14 s (3 steps) to 29 s (5 steps) on 16 vCPUs (AMD EPYC), summing to 4.4 min."]}}